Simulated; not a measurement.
{"formula": "Sr7CaCoFe7O24", "space_group": "R3m", "property": "band gap", "method": {"name": "HSE06, without phonons or spin–orbit coupling", "program": "dft", "known_error": "In our tests HSE06 and r²SCAN disagreed on which magnets are half-metals, as on Co₂MnSi and Co₂FeSi, and we have no test of one spin's gap against measurement."}, "notes": ["HSE06 exaggerates a metal's splitting of the spins, and can make a half-metal of one that really has no such gap, or no moments.", "The calculation keeps the crystal's symmetry, so it could miss a gap that needs orbitals or charges to order, or atoms to pair.", "The remaining notes are on the crystal's structure and ground state.", "r²SCAN+U can choose the wrong magnetic order, or give one to a crystal that really has none."], "caution": "Some of these results are doubtful; see the notes after them.", "values": {"band_gap_eV": 0.0, "gap_of_one_spin_eV": 1.81, "sizes_of_the_largest_moments_within_atomic_spheres_μB": {"Fe": 3.52, "Co": 1.78}}, "structure": {"cell": {"a": 10.839, "c": 13.284}, "sites": [["Sr", "3a", 0, 0, 0], ["Sr", "9b", 0.1657, 0.8343, 0.332], ["Sr", "9b", 0.1677, 0.8323, 0.8329], ["Ca", "3a", 0, 0, 0.4955], ["Co", "3a", 0, 0, 0.2496], ["Fe", "3a", 0, 0, 0.7482], ["Fe", "9b", 0.1661, 0.8339, 0.5821], ["Fe", "9b", 0.1671, 0.8329, 0.0826], ["O", "9b", 0.0842, 0.9158, 0.1656], ["O", "9b", 0.0827, 0.9173, 0.6643], ["O", "9b", 0.2497, 0.7503, 0.4987], ["O", "9b", 0.2506, 0.7494, 1.0018], ["O", "18c", 0.0008, 0.2478, 0.4996], ["O", "18c", 0.083, 0.4156, 0.6652]], "relaxed_in": "r²SCAN+U (U = 2.3 eV on Co and 2.5 eV on Fe)", "starting_structure": "a calculated one from the Materials Project"}, "ground_state": {"method": "r²SCAN+U", "program": "dft", "energy_above_hull_meV_per_atom": 21, "band_gap_eV": 0.0, "magnetic_order": "ferromagnetic"}, "notes_on_the_results": {"notes": ["It is a half-metal in HSE06: the minority spin has a gap of 1.81 eV, with the Fermi level about 0.7 eV above the gap's lower edge.", "HSE06's state is the lower of two that were found with the d or f orbitals filled differently, by 2 meV per atom.", "In r²SCAN+U it is a half-metal too.", "The remaining notes are on the crystal's structure and ground state.", "The Co and Fe ions lie on a symmetry axis and, by a rough count from the net moment, may have their d level partly filled, and no run started from a Jahn–Teller distortion that alternates from ion to ion. So r²SCAN+U could have missed a gap that needs such a distortion, or an order of the orbitals or charges.", "The crystal comes out as a metal with its U, which suits insulators: a U favours moments, and an order of charges or orbitals that would open a gap can be missed."]}, "run_times": {"this_property": ["HSE06 single point with band energies, 2 runs (40 atoms, 32 k-points, bands at 3 k-points, spin-polarised): 3.0 min each on 32 vCPUs (Intel Xeon).", "PBEsol+U single point, 6 runs (40 atoms, 2×2×2 k-mesh, spin-polarised): 19 to 51 s each on 4 vCPUs (Intel Xeon), summing to 4.3 min.", "PBEsol+U search for the lowest filling of the orbitals (40 atoms, 2×2×2 k-mesh, spin-polarised, light settings): 6.5 min on 16 vCPUs (Intel Xeon).", "Together these used 5.2 vCPU-hours."]}}